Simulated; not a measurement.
{"formula": "NbIr", "space_group": "P4/mmm", "property": "relaxed structure and ground state", "method": {"name": "r²SCAN", "program": "dft", "spin_orbit_shift_from": {"band gap": "r²SCAN+SOC", "formation energy": "r²SCAN+SOC"}, "in_general": "The crystal is relaxed with density functional theory in a plane-wave PAW code, using r²SCAN, a meta-GGA functional, with spin. DFT starts from a learned potential's guess (PET-MAD or PET-OMat) where that lies near the starting structure, and from the starting structure too where the guess goes far. A few collinear magnetic orders are tried wherever a moment survives, and the relaxation keeps the starting symmetry unless such an order lowers it. All this is at 0 K, for perfectly ordered crystals, without zero-point energy, spin–orbit coupling, a Hubbard U or long-range dispersion forces."}, "values": {"volume_Å3_per_atom": 15.84, "density_g_per_cm3": 14.95, "formation_energy_eV_per_atom": -0.588, "cohesive_energy_eV_per_atom": 7.37, "band_gap_eV": 0.0, "formation_energy_with_spin_orbit_eV_per_atom": -0.583, "band_gap_with_spin_orbit_eV": 0.0, "magnetic_order": "none"}, "structure": {"cell": {"a": 2.861, "c": 3.869}, "sites": [["Nb", "1a", 0, 0, 0], ["Ir", "1d", 0.5, 0.5, 0.5]], "relaxed_in": "r²SCAN", "starting_structure": "a measured one from the Crystallography Open Database", "before_relaxation": {"space_group": "P4/mmm", "cell": {"a": 2.848, "c": 3.863}, "sites": [["Nb", "1a", 0, 0, 0], ["Ir", "1d", 0.5, 0.5, 0.5]]}}, "measured": ["Measured at an unlisted temperature: a = 2.848 Å and c = 3.863 Å (Giessen and Grant, Acta Crystallographica, 1964; COD 2310164). The relaxed volume is 1.1% larger."], "notes_on_the_results": {"notes": ["Relaxed NbIr: space group P4/mmm, 2 atoms in the primitive cell, 15.84 Å³ per atom, 14.95 g/cm³", "Neighbours: Nb has 8 Ir at 2.80 Å and 4 Nb at 2.86 Å [cuboctahedron]. Ir has 8 Nb at 2.80 Å and 4 Ir at 2.86 Å [cuboctahedron].", "Formation energy: −0.588 eV per atom, from bcc Nb (space group Im-3m) and fcc Ir (space group Fm-3m).", "Magnetism: no moments. No lower state came from starting with parallel or opposed spins. The first, coarse run had moments, which died in the relaxation.", "Band gap (r²SCAN): none, so it is a metal. The density of states at the Fermi level, averaged over about 0.1 eV, is 0.75 per eV per atom.", "In r²SCAN it is a metal with spin–orbit coupling and without it. The coupling raises the density of states at the Fermi level by 0.02 per eV per atom, to 0.77.", "In r²SCAN the coupling raises the formation energy by 0.005 eV per atom, to −0.583."]}, "run_times": {"this_calculation": ["r²SCAN single point, 10 runs: from 4 s (2 atoms, 256 k-points, spin-polarised) to 14 s (4 atoms, 864 k-points, spin-polarised, light settings) on 4 vCPUs (Intel Xeon), summing to 84 s.", "r²SCAN relaxation, 3 runs (2 atoms): from 12 s (2,592 k-points, spin-polarised, 6 steps) to 23 s (6,760 k-points, 5 steps) on 4 vCPUs (Intel Xeon), summing to 51 s.", "r²SCAN single point with band energies (2 atoms, 1,372 k-points, bands at 531 k-points): 6 s on 4 vCPUs (Intel Xeon).", "r²SCAN single point with density of states (2 atoms, 4,608 k-points): 8 s on 4 vCPUs (Intel Xeon).", "r²SCAN+SOC single point with density of states (2 atoms, 4,608 k-points): 6 s on 16 vCPUs (AMD EPYC).", "Together these used 12 vCPU-minutes."]}}